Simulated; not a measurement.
{"formula": "BeI2", "space_group": "Ibam", "property": "point defect", "of": {"defect": "F on I's site"}, "method": {"name": "HSE06 supercell at one k-point, with the atoms held where r²SCAN+rVV10 left them after a search in PBEsol, and corrected for its size", "program": "VASP 6.6.1, with our DFT code for the band gap and the permittivities, and pydefect 0.10.1 for the correction"}, "notes": ["Charges from +2 to −2 were calculated, in a supercell of 48 atoms whose images lie 12.0 Å apart. There, at one mean-value k-point, away from Γ, VASP relaxed 18 defect structures with PBEsol, and then, with r²SCAN+rVV10, the best at each charge that the defect held. A relaxation stops, often at its first step in the second functional, once it is predicted to gain under 4 meV more in the first or 8 meV in the second, and that gain is counted. One that runs out of steps may have up to 50 meV left. The size correction (after Kumagai and Oba) uses a static permittivity of 4.0 to 6.1 by axis.", "An electron that might trap itself beside it wasn't sought.", "The remaining notes are on the crystal's structure and ground state.", "A real form can lie above another if it is made at high pressure or temperature. DFT can also misrank two forms, as r²SCAN puts rutile above anatase, and hcp Co above bcc.", "The gap of a halide in r²SCAN+rVV10 is typically 25 to 35% too narrow, by our tests.", "With spin–orbit coupling a gap in r²SCAN+rVV10 is usually too narrow, so it needn't be nearer the real one than the gap without."], "caution": "Some of these results are doubtful; see the notes after them.", "values": {"stable_charges": null, "transition_levels": null}, "structure": {"cell": {"a": 5.985, "b": 11.329, "c": 6.01}, "sites": [["Be", "4a", 0, 0, 0.25], ["I", "8j", 0.224, 0.1186, 0]], "relaxed_in": "r²SCAN+rVV10", "starting_structure": "a measured one from the Crystallography Open Database"}, "ground_state": {"method": "r²SCAN+rVV10", "program": "our DFT code", "energy_above_hull_meV_per_atom": 13, "magnetic_order": "none"}, "notes_on_the_results": {"notes": ["VASP then ran HSE06 on four of the defect's structures and on the perfect cell, with the atoms held. Those are the states that were stable in r²SCAN or might become so, and the hybrid hasn't tested any other charge. The valence-band top is the perfect cell's highest level, moved by r²SCAN's step from its k-point to the true top, and the gap of 4.8 eV is HSE06's by our DFT code. These values leave out spin–orbit coupling, which narrows the ground state's gap by 0.34 eV.", "Its levels in HSE06 aren't settled, since the study in r²SCAN, with self-interaction taken out, traps a hole on it, and the hybrid binds it less than that study does, and by under 0.6 eV if at all, on a structure from that study.", "Counting from the valence-band top, the study from r²SCAN+rVV10's energies, in the same gap, has (+1/0) at 0.31 eV; (0/−2) at 4.37 eV. That study's energy at a charge of +1 isn't plain r²SCAN's, whose self-interaction tends to spread a carrier. The trapped hole's energy is taken from its orbital, as calculated in the same structure without that carrier. Not all of that study's levels are settled.", "These further numbers aren't settled. By HSE06's own states, at +1, 0, −1 and −2, (+1/0) lies 0.11 eV inside the valence band, and (0/−2) lies 0.34 eV below the conduction-band bottom.", "The remaining notes are on the crystal's structure and ground state.", "The crystal lies 13 meV per atom above another structure of this formula, a measured one (COD 1526855) in space group I4_1/acd."], "on_the_method": {"known_error": "This sort of defect wasn't checked systematically, but donors' levels deeper than 0.1 eV were 0.3 eV from measured ones on average, and anion vacancies' 0.5 eV."}}, "run_times": {"this_property": ["Our DFT code, r²SCAN single point, 2 runs (6 atoms): 6 s (48 k-points) and 10 s (200 k-points) on 4 vCPUs (AMD EPYC).", "Our DFT code, r²SCAN single point with band energies, 3 runs (6 atoms, 48 k-points): from 6 s (bands at 11 k-points) to 11 s (bands at 77 k-points) on 4 vCPUs (AMD EPYC), summing to 24 s.", "Our DFT code, HSE06 single point with band energies (6 atoms, 32 k-points, bands at 4 k-points): 47 s on 16 vCPUs (Intel Xeon).", "Our DFT code, r²SCAN single point with band energies (6 atoms, 5×5×5 k-mesh, bands at 4 k-points): 6 s on 4 vCPUs (Intel Xeon).", "Our DFT code, r²SCAN DFPT Γ-point phonons, permittivity and Born charges with their ground state (6 atoms, 48 k-points, further k-points of its own for the field's response): 17 s on 16 vCPUs (Intel Xeon).", "pydefect, finite-size charge corrections, 21 runs: 1 to 3 s each on 4 vCPUs (AMD EPYC), summing to 50 s.", "Its runs, timed or not, include those on the perfect crystal, and the semilocal search for the defect's structures."]}}